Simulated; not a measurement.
{"property": "formation energy and charge levels of a defect in a 2D semiconductor or insulator", "host": "monolayer WSe₂ (2H) under 2% biaxial tension", "formula": "WSe2", "defect": "Br on a site of Se", "symbol": "Br_Se", "series": ["Atoms on a site of Se, in monolayer WSe₂ under 2% biaxial tension, with what is put in changing", "Br_Se in monolayer WSe₂, with the biaxial strain changing"], "method": "Plane-wave PAW DFT in our DFT code, on a free-standing monolayer that repeats only in its plane, with no symmetry and no vibrations. r²SCAN+rVV10 made 60 rough relaxations in a cell of 48 sites at one k-point, from different sites, remade bonds, random moves and net spins, and from the lowest neutral shapes among 120 relaxations in a learned potential. The search had no starts from the learned potential PET-MAD. In 3,051 other cases its starts gave a neutral form over 0.1 eV (4% of a typical gap) below the other first starts' in 1.0%, and such a form of another defect in 2.4%. That test covered only neutral states. r²SCAN+rVV10 relaxed the lowest few at each charge in the main cell of 108 sites at Γ, and HSE06, which has no dispersion here, relaxed the lowest few of those, and each charge's shape at the next. r²SCAN+rVV10 also tried HSE06's lowest. rev-vdW-DF2 relaxed only r²SCAN+rVV10's lowest, or failing that HSE06's. Each of these three functionals has its own lattice, which is strained and held. Forces were brought under 0.025 eV/Å. The charges from −2 to +2 were tried. The screened hybrid is a single point on HSE06's structure. It is r²SCAN with a share of exact exchange that follows the sheet's calculated screening, from 6% at short range to 100% at long range. Spin–orbit coupling is only in the values that name it, which are single points with any moment along the normal. Each listed charge's lowest state in the main cell was tested by our DFT code's search for lower electronic states. A charged cell is corrected to a lone defect by our own form of the dielectric-slab correction (after Komsa and others, Phys. Rev. X 4, 031044), with r²SCAN+rVV10's static polarisabilities and the far atoms' potentials.", "lab_check_and_known_error": "This kind missed its lab check for levels, sites and ionisation energies, and passed it for the type of doping. The levels were measured by tunnelling in Mo and W dichalcogenides on substrates, while these sheets are free, and are themselves uncertain by 0.1 to 0.35 eV. With spin–orbit shifts added, HSE06's one-electron levels missed 21 measured depths by 0.30 eV on average (14% of the gap, against a mark of 10%), mostly by being shallower, and ordered 87% of clearly different pairs rightly. Its charge transition levels missed 12 by 0.29 eV (15%), the screened hybrid's by 0.27 (14%), and both ordered only 55% rightly. HSE06 had the measured type of doping in 24 of 26 cases, and the site, shape or spin in 10 of 14, some of them measured on thicker crystals, and two hosts' ionisation energies missed by 3% on average. Before doubtful measurements were set aside those were 25 of 29, 10 of 15 and, for three hosts, 6%. No formation energy was checked against a measurement. In r²SCAN+rVV10, and mostly in Mo and W dichalcogenides, a cell about twice as large moved formation energies and levels by 0.02 eV on average (under 1% of the mean energy or gap), though a shallow carrier's can move by 0.2. In that functional VASP repeated 49 formation energies to 0.02 eV on average (0.7% of their mean size), and 99 levels to under 0.01 eV (0.3% of the gap). In 59 cases from across this kind, a search with three times the starts found an HSE06 state that was over 0.1 eV lower (4% of a typical gap) at 10 of 195 charges, by up to 0.85 eV, though at none in a Mo or W dichalcogenide.", "definitions": "A defect counts as named while its guests stay near their sites and no other atom leaves its own by most of a bond. Other defects of the same atoms, such as swaps, weren't searched in full. Charge transition levels are thermodynamic, between the lowest shapes and spins found at each charge, and include the weakly screened energy of charging a sheet in vacuum. Of the band gaps, only the screened hybrid's and G₀W₀'s have that energy too, so a level just beyond another method's edge (a negative depth) can be inside a free sheet's gap. The screened hybrid's depths can be a few tenths of an eV too large, as its gap is mostly wider than G₀W₀'s and lacks spin–orbit coupling. A substrate or a dielectric would narrow the gap, and make donors and acceptors shallower. A carrier spreads over the cell if its mean weight on the outer half of the atoms is over 60% of that on all. A charge that is only such a carrier isn't counted, and a method that doesn't hold a charge has no value for its levels. A defect that is positive at mid-gap acts as a donor, and one that is negative as an acceptor, while a neutral one may still be a deep trap. There two charges are given where a level lies within 0.1 eV, and a neutral defect's spread carrier counts as given up. The screening length is 2π times the in-plane polarisability. One-electron levels are Kohn–Sham eigenvalues above that method's valence band, aligned by the far atoms with no charge correction. They're among the ten bands on either side of the last filled one, less those that spread over the cell. Without spin or spin–orbit coupling each holds two electrons. HSE06's solid reservoirs have r²SCAN+rVV10's cells, which are scaled to its own minimum unless they hold layers, chains or molecules. In a limit that is rich in one of the host's elements, the monolayer sets the other's, and no further compound is considered. A method in which the monolayer is unstable against its elements has no such limits. Heights count from the bent sheet, and nearest atoms are in Å from the defect's middle, with z along the normal. Moments are Hirshfeld's. A small v is a vacancy.", "notes": ["At the charge +2, r²SCAN+rVV10 didn't hold a further hole at the defect.", "In r²SCAN+rVV10 the level to the charge -2 lies well inside the conduction band, and isn't listed."], "host_values": {"lattice_constants_Å": {"HSE06": [3.353], "r²SCAN+rVV10": [3.365], "rev-vdW-DF2": [3.37]}, "bonds_in_HSE06_Å": {"W–Se": [2.54]}, "band_gap_eV": {"HSE06": 1.79, "screened hybrid": 2.29, "r²SCAN+rVV10": 1.46, "rev-vdW-DF2": 1.37, "r²SCAN+rVV10 with spin–orbit coupling": 1.17}, "valence_band_from_the_vacuum_eV": {"HSE06": -5.56, "screened hybrid": -5.84, "r²SCAN+rVV10": -5.44, "rev-vdW-DF2": -5.41, "r²SCAN+rVV10 with spin–orbit coupling": -5.17}, "static_screening_length_in_r²SCAN+rVV10_Å": 45.5, "formation_energy_eV_per_formula_unit": {"HSE06": -1.91, "r²SCAN+rVV10": -1.59, "rev-vdW-DF2": -1.45}}, "formation_energy_when_neutral_eV": {"caution": "Some of these results are doubtful; see the notes after them.", "from solid Br (Cmce) and solid Se (P3_121)": {"HSE06": 1.86, "r²SCAN+rVV10": 1.7, "rev-vdW-DF2": 1.68}, "on the two limits": "They are lower bounds, since a guest's own compounds with the host's elements may form first, which can raise them by several eV.", "W-rich, with Br from solid Br (Cmce)": {"HSE06": 0.9, "r²SCAN+rVV10": 0.91, "rev-vdW-DF2": 0.96}, "Se-rich, with Br from solid Br (Cmce)": {"HSE06": 1.86, "r²SCAN+rVV10": 1.7, "rev-vdW-DF2": 1.68}, "notes_on_the_results": {"caution": ["The defect overlaps its images, so this value depends on the cell's size. In r²SCAN+rVV10 it moves by +0.16 eV from Γ to the zone's boundary. In r²SCAN+rVV10 and rev-vdW-DF2 a carrier spreads over the cell, unlike in HSE06."]}}, "charge_with_the_Fermi_level_at_mid_gap": {"HSE06": "+1", "screened hybrid": "+1", "r²SCAN+rVV10": "+1", "rev-vdW-DF2": "+1"}, "charges_stable_within_the_gap": {"HSE06": [1, 0], "screened hybrid": [1, 0]}, "charge_transition_levels": [{"transition": "(+1/0)", "caution": "Some of these results are doubtful; see the notes after them.", "from_the_vacuum_eV": {"HSE06": -4.29, "screened hybrid": -4.33, "r²SCAN+rVV10": -4.4, "rev-vdW-DF2": -4.43, "r²SCAN+rVV10 with spin–orbit coupling": -4.42}, "above_the_valence_band_eV": {"HSE06": 1.27, "screened hybrid": 1.52, "r²SCAN+rVV10": 1.03, "rev-vdW-DF2": 0.97, "r²SCAN+rVV10 with spin–orbit coupling": 0.75}, "below_the_conduction_band_eV": {"HSE06": 0.52, "screened hybrid": 0.77, "r²SCAN+rVV10": 0.42, "rev-vdW-DF2": 0.4, "r²SCAN+rVV10 with spin–orbit coupling": 0.42}, "notes_on_the_results": {"caution": ["The defect overlaps its images, so this value depends on the cell's size. In r²SCAN+rVV10 it moves by +0.16 eV from Γ to the zone's boundary. In r²SCAN+rVV10, rev-vdW-DF2 and r²SCAN+rVV10 with spin–orbit coupling a carrier spreads over the cell, unlike in HSE06."]}}, {"transition": "(0/-1)", "caution": "Some of these results are doubtful; see the notes after them.", "from_the_vacuum_eV": {"HSE06": -3.3, "screened hybrid": -3.42, "r²SCAN+rVV10": -3.44, "rev-vdW-DF2": -3.66, "r²SCAN+rVV10 with spin–orbit coupling": -3.45}, "above_the_valence_band_eV": {"HSE06": 2.26, "screened hybrid": 2.43, "r²SCAN+rVV10": 1.99, "rev-vdW-DF2": 1.75, "r²SCAN+rVV10 with spin–orbit coupling": 1.72}, "below_the_conduction_band_eV": {"HSE06": -0.47, "screened hybrid": -0.14, "r²SCAN+rVV10": -0.54, "rev-vdW-DF2": -0.38, "r²SCAN+rVV10 with spin–orbit coupling": -0.55}, "notes_on_the_results": {"caution": ["The defect overlaps its images, so this value depends on the cell's size. In r²SCAN+rVV10 it moves by -0.17 eV from Γ to the zone's boundary. In r²SCAN+rVV10, rev-vdW-DF2 and r²SCAN+rVV10 with spin–orbit coupling a carrier spreads over the cell, unlike in HSE06. At the charge -1 the carrier is lower when spread over the cell in HSE06 and r²SCAN+rVV10, where a higher state that holds it is counted."]}}], "agreement_of_the_methods": "HSE06, r²SCAN+rVV10 and rev-vdW-DF2 agree on the sign of the formation energy from the elements, and span 0.18 eV, or 10% of the largest. HSE06, screened hybrid, r²SCAN+rVV10 and rev-vdW-DF2 agree on its charge at mid-gap. From the vacuum, the 4 functionals' (+1/0) levels span 0.14 eV, or 8% of HSE06's gap. From the vacuum, the 4 functionals' (0/-1) levels span 0.36 eV, or 20% of HSE06's gap.", "states": [{"charge": 1, "method": "HSE06", "net_spin_μB": 0, "structure": "One Br lies 0.06 Å outwards from a site of Se, with 3 W at 2.59 Å.", "Bader_charges_e": ["Br -0.44"], "one_electron_levels_in_the_gap_eV": {"HSE06": [], "r²SCAN+rVV10 with spin–orbit coupling": []}, "charge_correction_eV": 0.73, "nearest_atoms": ["Br 0.00 0.00 1.72", "W 0.00 -1.97 0.02", "W -1.70 0.98 0.02", "W 1.70 0.98 0.02", "Se 0.00 0.00 -1.58", "Se 3.38 0.00 1.66", "Se -1.69 2.92 1.66", "Se 1.69 -2.92 1.66", "Se 1.69 2.92 1.66", "Se -3.38 0.00 1.66", "Se -1.69 -2.92 1.66"]}, {"charge": 0, "method": "HSE06", "net_spin_μB": 1, "structure": "One Br lies 0.06 Å outwards from a site of Se, with 3 W at 2.61 and 2.66 (×2) Å.", "largest_moments_μB": ["W 0.47", "W 0.46", "W -0.17"], "Bader_charges_e": ["Br -0.47"], "one_electron_levels_in_the_gap_eV": {"HSE06": ["1.19: up, filled, 72% on W, 24% on Se"], "r²SCAN+rVV10 with spin–orbit coupling": []}, "nearest_atoms": ["Br 0.00 0.00 1.72", "W 1.72 0.99 0.03", "W 0.08 -2.03 0.01", "W -1.72 1.09 0.01", "Se -0.02 -0.01 -1.54", "Se -3.36 0.02 1.64", "Se -1.66 -2.92 1.64", "Se 3.39 0.01 1.66", "Se 1.70 2.93 1.66", "Se 1.74 -2.93 1.68", "Se -1.67 2.98 1.68"], "next_states_found": [{"higher_by_eV": {"HSE06": 0.0}, "net_spin_μB": 1, "structure": "One Br lies 0.23 Å outwards and 0.18 Å sideways from a site of Se, with 3 W at 2.62 (×2) and 2.98 Å."}]}, {"charge": -1, "method": "HSE06", "net_spin_μB": 0, "structure": "One Br lies 0.46 Å outwards from a site of Se, with 3 W at 2.69 Å. Of the host's atoms, these have drawn together: W–W from 3.35 to 2.96 Å (×3).", "Bader_charges_e": ["Br -0.47"], "one_electron_levels_in_the_gap_eV": {"HSE06": ["1.16: filled, 60% on W, 33% on Se, 7% on Br"], "r²SCAN+rVV10 with spin–orbit coupling": ["0.79 (×2): filled"]}, "charge_correction_eV": 0.71, "nearest_atoms": ["Br 0.00 0.00 2.10", "W 0.00 -1.71 0.03", "W 1.48 0.85 0.03", "W -1.49 0.85 0.03", "Se 1.68 2.87 1.63", "Se -1.64 -2.89 1.63", "Se 1.64 -2.89 1.63", "Se 3.33 0.02 1.63", "Se -1.68 2.87 1.63", "Se -3.33 0.02 1.63", "Se 0.00 0.00 -1.82"]}], "lowest_neutral_shapes_of_the_search": [{"method": "r²SCAN+rVV10, roughly, in the small cell", "above_the_lowest_eV": 0.0, "net_spin_μB": 1, "structure": "One Br lies 0.24 Å outwards and 0.17 Å sideways from a site of Se, with 3 W at 2.64 (×2) and 2.98 Å."}, {"method": "r²SCAN+rVV10, roughly, in the small cell", "above_the_lowest_eV": 0.0, "net_spin_μB": 1, "structure": "One Br lies 0.08 Å outwards from a site of Se, with 3 W at 2.62, 2.66 and 2.69 Å."}], "run_times": ["r²SCAN+rVV10 single point in our DFT code (48 atoms): 22 s on 4 vCPUs (AMD EPYC).", "r²SCAN+rVV10 rough relaxations of the search, up to eight in turn, in our DFT code, 17 runs (48 atoms): 55 to 4,617 s each on 4 vCPUs (AMD EPYC 9755).", "relaxations with a learned potential, and not DFT (48 atoms): 2 s on one shared H100.", "r²SCAN+rVV10 single point in our DFT code, 5 runs (108 atoms): 34 to 196 s each on 16 vCPUs (AMD EPYC, AMD EPYC 9755, Intel Xeon 6975P-C).", "r²SCAN+rVV10 relaxation in our DFT code, 11 runs (108 atoms): 111 to 528 s each on 16 vCPUs (AMD EPYC 9755, Intel Xeon 6975P-C).", "HSE06 single point in our DFT code (108 atoms): 14 s on one H200.", "HSE06 relaxation in our DFT code, 8 runs (108 atoms): 13 to 47 s each on one H100.", "HSE06 search for a lower electronic state in our DFT code, 4 runs (108 atoms): 49 to 73 s each on one H100.", "r²SCAN+rVV10 search for a lower electronic state in our DFT code, 3 runs (108 atoms): 600 to 649 s each on 16 vCPUs (AMD EPYC 9755, Intel Xeon 6975P-C).", "screened hybrid single point in our DFT code (108 atoms): 32 s on one H200.", "screened hybrid single point with a search for a lower electronic state in our DFT code, 3 runs (108 atoms): 42 to 148 s each on one H100.", "rev-vdW-DF2 single point in our DFT code (108 atoms): 33 s on 16 vCPUs (AMD EPYC).", "rev-vdW-DF2 relaxation with a search for a lower electronic state in our DFT code, 3 runs (108 atoms): 126 to 394 s each on 16 vCPUs (AMD EPYC 9755).", "r²SCAN+rVV10 spin–orbit single point in our DFT code (108 atoms): 16 s on one H200.", "r²SCAN+rVV10 spin–orbit single point with a search for a lower electronic state in our DFT code, 3 runs (108 atoms): 21 to 75 s each on one H100."]}